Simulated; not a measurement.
{"formula": "KPu2SnCl8", "space_group": "P2/m", "property": "relaxed structure and formation energy", "method": {"name": "r²SCAN+U (U = 1 eV on Pu)", "program": "dft", "known_error": "On 18 oxides and halides of Np and Pu in our tests, each left out of the fit of its elements' energies, it missed measured formation enthalpies by 0.04 eV per atom on average, but, partly against estimated enthalpies, it put some halides 0.05 to 0.27 too low."}, "notes": ["A learned potential took the relaxation's first steps, and DFT finished it. No distortion of lower symmetry was looked for, except any that an order of spins or orbitals brings, so the crystal may be unstable against one.", "The values with spin–orbit coupling rest on a further run, with no atom moved and the spins started along c. All the others leave it out.", "The hull is built from a list of measured and predicted phases of these elements, in the same method. Most of those were relaxed by a learned potential and then loosely by DFT, which in a few left the potential's cell as it was.", "The energies of the metals with a U, and of O₂, F₂ and Cl₂, each have a shift that is fitted to measured formation enthalpies.", "The density takes Pu's mass number as 244.", "The states at the Fermi level are averaged over about 0.1 eV.", "A label such as Cl1 counts that element's sites, in the structure's order.", "The formation energy is relative to bcc K, Pu's fitted energy, grey Sn and Cl₂'s fitted energy.", "Our list of phases has no other structure of this formula, so none was compared.", "The moments on plutonium are the spins alone, without the orbital moment, which opposes the spin and is usually as large or larger. The real moments on plutonium, and their order, may be quite different, and in many such metals they vanish. With five 5f electrons plutonium's real moment is about 1 μB at most, and with six it is zero, so a larger spin here doesn't mean a larger real moment.", "Plutonium has no stable isotope, so this crystal is radioactive.", "The formation energy isn't corrected for spin–orbit coupling.", "r²SCAN+U can choose the wrong magnetic order, or give one to a crystal that really has none."], "caution": "Some of these results are doubtful; see the notes after them.", "values": {"formation_energy_eV_per_atom": -2.039, "energy_above_hull_meV_per_atom": 133, "band_gap_eV": 0.0, "states_at_fermi_level_per_eV_per_atom": 0.43, "unenhanced_sommerfeld_coefficient_mJ_per_K2_per_mol_of_atoms": 1.01, "density_g_per_cm3": 3.99, "volume_Å3_per_atom": 32.22, "magnetic_order": "ferromagnetic", "kind_of_order_is_decided_in_this_method": false, "net_moment_μB_per_formula_unit": 11.0, "band_gap_with_spin_orbit_eV": 0.0, "states_at_fermi_level_with_spin_orbit_per_eV_per_atom": 0.46, "dimensions_of_bonding": 3, "is_polar": false, "nearest_neighbours_Å": {"Pu–Cl": 2.78, "Sn–Cl": 2.82, "K–Cl": 3.06}, "neighbours": {"K": "6 Cl (4 at 3.06 and 2 at 3.07 Å) [KCl₆ octahedron, angles 79 to 101°]", "Pu": "6 Cl (2 at 2.78, 2 at 2.81 and 2 at 2.88 Å) [PuCl₆ octahedron, angles 77 to 101°]", "Sn": "6 Cl (4 at 2.82 and 2 at 2.94 Å) [SnCl₆ octahedron, angles 87 to 93°]", "Cl1": "2 Pu at 2.81 Å and 1 K at 3.07 Å", "Cl2": "2 Pu at 2.88 Å and 1 Sn at 2.94 Å", "Cl3": "1 Pu at 2.78 Å, 1 Sn at 2.82 Å and 1 K at 3.06 Å"}, "lowest_mixture_of_other_formulas": [{"formula": "PuCl3", "space_group": "P6_3/m", "share_of_atoms": 0.542, "formation_energy_eV_per_atom": -2.461, "structure_is_from": "the Materials Project"}, {"formula": "K2PuCl5", "space_group": "Pnma", "share_of_atoms": 0.25, "formation_energy_eV_per_atom": -2.403, "structure_is_from": "the Materials Project"}, {"formula": "KSn2Cl5", "space_group": "I4/mcm", "share_of_atoms": 0.167, "formation_energy_eV_per_atom": -1.429, "structure_is_from": "the Materials Project"}, {"formula": "Sn", "share_of_atoms": 0.042}], "energy_above_that_mixture_meV_per_atom": 133}, "structure": {"cell": {"a": 6.602, "b": 8.79, "c": 6.664, "beta": 91.2}, "sites": [["K", "1a", 0, 0, 0], ["Pu", "2l", 0.5, 0.2504, 0.5], ["Sn", "1b", 0, 0.5, 0], ["Cl", "2m", 0.2738, 0, 0.633], ["Cl", "2n", 0.2672, 0.5, 0.6521], ["Cl", "4o", 0.2506, 0.2682, 0.1592]], "relaxed_in": "r²SCAN+U (U = 1 eV on Pu)", "before_relaxation": {"source": "a calculated one from the Alexandria database", "space_group": "P2/m", "cell": {"a": 6.656, "b": 8.686, "c": 6.859, "beta": 91.25}, "sites": [["K", "1a", 0, 0, 0], ["Pu", "2l", 0.5, 0.2512, 0.5], ["Sn", "1b", 0, 0.5, 0], ["Cl", "2m", 0.285, 0, 0.6423], ["Cl", "2n", 0.2779, 0.5, 0.6597], ["Cl", "4o", 0.2434, 0.2691, 0.1773]]}}, "notes_on_the_results": {"notes": ["Through its 6 Cl, Pu shares edges with 2 Pu, and corners with 4 Sn. Through its 6 Cl, Sn shares corners with 8 Pu. That count leaves out K.", "The magnetic order is undecided, since the lowest states are too close to rank with confidence.", "Occupations of the f shells' natural orbitals, out of 1 for each spin, with U = 1 eV on Pu: Pu, majority 1.00 × 2, 0.99 × 3, 0.52, 0.04 and minority 0.03, 0.02 × 2, 0.01 × 3, 0.00. These 5f orbitals are found without spin–orbit coupling, which would mix them, so the real states are combinations of them.", "The electrons with a U may settle in several states, and this is the lowest that a search found in this cell.", "Any gap is under 0.05 eV. Its Fermi level lies about 0.1 eV above a gap of about 0.9 eV, with 1 electron between them for every 12 atoms, and about 0.2 eV below a gap of about 0.5 eV, with 1 hole between them for every 12 atoms.", "The crystal comes out as a metal with its U, which suits insulators: a U favours moments, and an order of charges or orbitals that would open a gap can be missed."]}, "run_times": {"relaxation_and_ground_state": ["The learned potential PET-OMat, first guess at the structure, which DFT may not use (12 atoms): 7 s on 4 vCPUs (AMD EPYC).", "r²SCAN+U single point, 4 runs (12 atoms, spin-polarised): from 12 s (16 k-points, light settings) to 1.7 min (36 k-points) on 4 vCPUs, summing to 2.5 min.", "r²SCAN+U single point, 25 runs (spin-polarised): from 14 s (12 atoms, 72 k-points, light settings) to 6.1 min (24 atoms, 128 k-points) on 16 vCPUs, summing to 28 min.", "r²SCAN+U search for the lowest filling of the orbitals, 2 runs (12 atoms, 8 k-points, spin-polarised, light settings): 15 to 21 s each on 4 vCPUs (AMD EPYC).", "r²SCAN+U relaxation, 2 runs (12 atoms, spin-polarised): 4.7 min (54 k-points, 10 steps) and 5.9 min (96 k-points, 2 steps) on 16 vCPUs (Intel Xeon).", "r²SCAN+U single point with band energies, 3 runs (12 atoms, 256 k-points, spin-polarised): from 78 s (bands at 21 k-points) to 8.8 min (bands at 204 k-points) on 16 vCPUs, summing to 17 min.", "r²SCAN+U single point with density of states (12 atoms, 60 k-points, 480-point k-mesh for the density of states, spin-polarised): 2.1 min on 16 vCPUs (Intel Xeon).", "r²SCAN+U+SOC single point with density of states (12 atoms, 60 k-points, 480-point k-mesh for the density of states): 14 min on 16 vCPUs (Intel Xeon).", "Together these used 19 vCPU-hours."]}}